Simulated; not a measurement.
{"film": "amorphous In–Ga–Zn oxide (In:Ga:Zn = 2:1:2)", "defect": "one H in an oxygen vacancy", "series": "Single H atoms in oxygen vacancies in amorphous In–Ga–Zn oxide (In:Ga:Zn = 2:1:2), from site to site", "method": "Plane-wave PAW DFT in our DFT code, at the one k-point (¼, ¼, ¼) and at the film's own fixed lattice. r²SCAN found the structures, with the middle of a smooth cutoff at 330 eV in the searches and then at 540 eV. HSE06, DD-PBE0 and HISS are single points at those structures, at 510 eV. DD-PBE0 has 1/ε∞ = 0.265 of exact exchange, by the film's calculated ε∞, and HISS is a double range-separated hybrid. An even number of electrons was relaxed without spin, and then tested for a lower magnetic state in r²SCAN, but in the hybrids only at saddles with a narrow gap. \"HSE06, relaxed\" is no single point, but has each structure converged again in HSE06. At each charge DFT relaxed starting structures about the site, and for a full shell that stayed there a learned potential proposed more. The lowest form at the site was taken, which needn't be the lowest in the cell. Where hops were searched, it then settled, step by step, into any lower minimum that it reaches with its electrons kept, either over less than 0.2 eV or, if that minimum is no hop away, by a way no higher than its lowest hop. Values are for the settled form unless they say otherwise. Only forms with the H on metal were searched, and a hydroxyl beside trapped electrons may lie lower. Further electrons count as the defect's if a metal within 4.2 Å of the H has a good share of them, so their trap may be a new bond beside it. Some starts at −1 moved metals or an O by 1 to 3 Å to make room for one, and how fast such a form arises is unknown. The learned potential followed up only the first round of those starts, and only where that gave a new or lower form. A formation energy has the Fermi level at the conduction edge, counts O from ½O₂ and H from ½H₂ at rest, and has Kumagai and Oba's correction for a charge's images. A level (q/q′) is the Fermi level at which those charges tie. Levels are counted from the same method's conduction edge in the perfect cell, with its atoms at rest, so a negative one is in the gap and a positive one in the band. That edge is at Γ, from a 2×2×2 mesh. Electrons that spread over more than a quarter of the atoms are the band's, and give no value. Atoms' shares and charges, lengths and harmonic wavenumbers are r²SCAN's. A free energy adds the ideal gas and three modes for each atom that comes or goes, and no other change in the film's vibrations or edges. To see whether the glass itself had relaxed, each full shell's form was undone, with any missing O put back in the best of up to 25 holes. A form one hop away wasn't, and may include such a gain. It's the end of one of the lowest few hops, and others may end lower. In, Ga and Zn count as bonded to O within 2.65, 2.35 and 2.5 Å, and to H within 2.45, 2.2 and 2.25. A bond to O is broken or made if it passes that by 0.15 Å on both sides. Coordinates are in Å from the O, the vacant site, the H or the middle of two H.", "film's_making": "The film is modelled by 7 cubic, periodic and stoichiometric cells of 161 atoms, with no surface and no hydrogen of their own. A learned potential cooled each from a melt, at 10 K/ps from 1,900 to 700 K, at no pressure. 1 more of this film's cells was dropped for beginning to crystallise. r²SCAN relaxed the cells to zero pressure, though a cube keeps a shear stress of about 1 GPa, and aged them: it put a vacancy (neutral, and +2) or a proton at each O, or a hydride beside each metal atom, relaxed, undid that and relaxed again, and kept any form that was over 0.04 eV lower with no O–O or metal–metal bond. A wider search can still find lower ones. A sputtered or ALD film isn't made so, and its structure may differ.", "known_errors": "At 34 sites r²SCAN's search was repeated with twice the effort and another seed. Of their 60 forms, 49 kept their energy within 0.05 eV. Seven came out lower, by up to 0.4 eV (about 30% of r²SCAN's gap), and four higher, by up to 0.75. Forms in five compositions were relaxed again in cells eight times as large, in r²SCAN at the lower cutoff and with no new search. Some bare vacancies then gave their electrons to the band, and fell by 0.4 to 1.5 eV (30% of r²SCAN's gap or more), so the small cell can hold forms that a film wouldn't. They were all three neutral ones whose filled level lay within 0.3 eV of the conduction edge, three of 13 from there to 0.7, and seven of nine at +1 within 0.6, but none of 13 deeper forms. With electrons kept at the defect, 39 levels moved by 0.05 eV (root mean square; 4% of that gap), and 81 formation energies by 0.06, but 20 others, in which more than five atoms move over 0.5 Å, by 0.18 (15%). At the same structures, 16 r²SCAN levels differed in VASP by 0.04 eV, and 40 formation energies by 0.07 (root mean squares; 3 and 5% of the gap). From each method's conduction edge, 29 levels lay on average 0.57 eV higher in r²SCAN than in the RPA with G₀W₀'s edge, and 0.40 higher in HSE06 (19 and 14% of G₀W₀'s gap). DD-PBE0's and HISS's differed from the RPA's by 2 and 5% of it (root mean squares), though their gaps are 17% wider. Those tests were made before starts that rearrange the film were added at −1. With about twice the starts, that form's energy then stayed within 0.05 eV at 11 of 16 sites, fell at two, by up to 0.7 eV (about half of r²SCAN's gap), and rose at three, by up to 0.5. In cells eight times as large, 20 forms with two electrons trapped beside one H were relaxed again too. Five of the nine whose filled level lay over r²SCAN's conduction edge or within 0.3 eV of it gave them to the band, but none of 11 deeper ones. With their electrons kept, their levels moved by 0.05 eV (root mean square; 3% of r²SCAN's gap). ", "lab_check": "We found no measured thermodynamic level or formation energy of this defect in an amorphous film, so those and their trends with composition are unchecked. In crystalline ZnO, r²SCAN makes H on an O site a shallow donor, as is observed. Five of hydrogen's harmonic wavenumbers in crystalline ZnO and In₂O₃ were 5.3% from measured ones in r²SCAN (root mean square, with the stretches' anharmonicity taken out), which just misses our bar of 5%. This defect's two were 8% low and 5% high. HSE06's gap of amorphous InGaZnO₄ is 21% under measured ones, and DD-PBE0's and HISS's are 8 to 9% over.", "cell": {"atoms": "In28 Ga14 Zn28 O91", "side_Å": 12.62, "film's_density_g/cm³": 6.03}, "site": "cell 3, site 115 (In3Ga), an O that was chosen at random, apart from its cell's others", "that_O_in_the_perfect_film": {"its_metals_(and_how_many_O_each_has)": "Ga at 1.89 Å (5 O), In at 2.15 Å (6 O), In at 2.26 Å (6 O), In at 2.28 Å (6 O)", "Bader_charge_e": -1.29, "electron's_potential_energy_over_the_mean_at_O_eV": -0.03, "atoms_within_3.5_Å_xyz": "O 0.00 0.00 0.00; Ga 0.52 0.91 -1.58; In -2.06 0.59 0.15; In -0.29 -2.24 -0.05; In 1.42 -0.09 1.78; O 2.36 0.69 -1.25; O -1.55 1.17 -1.96; O -1.98 -1.52 1.19; O 1.49 -2.11 1.25; O 1.65 2.03 1.24; O -1.86 -1.70 -1.54; O -1.33 2.57 0.87; O -0.37 0.26 3.05; O 0.46 -0.17 -3.13; O 0.54 2.86 -1.66; Zn 0.36 3.34 0.26; O 1.05 -2.92 -1.59"}, "cell's_gap_eV": {"r²SCAN": 1.2, "HSE06": 2.32, "DD-PBE0": 3.15, "HISS": 3.23, "HSE06, relaxed": 2.36}, "calculated_static_permittivity_in_the_correction": 13.2, "charges": [{"charge": "+1", "starting_structures": "28", "hydrogen_is": "H on metal", "hydrogen": [{"nearest_O_Å": 2.565, "its_metals": "Ga at 1.71 Å (4 O), In at 2.12 Å (5 O)", "Bader_charge_e": -0.5}], "from_the_chosen_site_Å": 0.29, "film's_change": {"furthest_move": "Zn by 0.63 Å", "move_over_0.5_Å": "1 Zn", "bonds_broken": "1 Zn–O", "bonds_made": "1 Zn–O"}, "atoms_within_3.5_Å_xyz": "H 0.00 0.00 0.00; Ga 0.52 0.79 -1.42; In -2.07 0.37 0.28; O -1.54 0.98 -1.80; In -0.25 -2.58 0.14; O 2.34 0.47 -1.05; In 1.62 -0.37 2.13; O 1.64 1.67 1.50; O -1.77 -1.77 -1.28; O -1.82 -1.69 1.34; O -1.30 2.35 1.00; O 0.49 -0.32 -2.97; O 1.51 -2.29 1.39; O 0.53 2.71 -1.53; O -0.25 0.01 3.22; Ga 3.07 1.45 0.30", "H's_wavenumbers_cm⁻¹": [1333, 987, 691], "formation_energy_eV": {"r²SCAN": 3.34, "HSE06": 3.25, "DD-PBE0": 3.63, "HISS": 3.85, "HSE06, relaxed": 3.28}, "of_which_the_images'_correction_in_r²SCAN_eV": 0.12, "a_lower_form_one_hop_away": {"hop": "from H on metal to a hydroxyl", "barrier_in_r²SCAN_eV": 1.11, "formation_energy_eV": {"r²SCAN": 3.15, "HSE06": 2.87, "DD-PBE0": 3.24, "HISS": 3.44, "HSE06, relaxed": 2.9}}, "to_add_for_a_free_energy_eV": {"for its O, against 0.2 bar of O₂": {"100 °C": -0.4}, "for its H, against 0.05 bar of H₂": {"100 °C": 0.3}, "note": "Those two gases can't be in equilibrium together. In H₂, water sets a far lower potential for O, which wasn't calculated."}}, {"charge": "0", "starting_structures": "6, of which 6 gave electrons to the conduction band", "no_form": "r²SCAN found none here, and the hybrids weren't tried."}, {"charge": "−1", "starting_structures": "74, of which 53 gave electrons to the conduction band, 3 trapped their charge elsewhere in the film and 2 went to another place or bonding", "hydrogen_is": "H on metal", "hydrogen": [{"nearest_O_Å": 2.519, "its_metals": "In at 1.92 Å (5 O), In at 1.92 Å (4 O)", "Bader_charge_e": -0.47}], "trapped_electrons": {"of_the_highest_filled_level": "Ga with 3 O has 17% (and gains 0.65 e), In with 4 O has 14% (and gains 0.56 e)", "closest_of_those_metals": "Ga–In at 2.62 Å, against 3.12 in the perfect film"}, "from_the_chosen_site_Å": 0.8, "film's_change": {"furthest_move": "O by 1.18 Å", "move_over_0.5_Å": "2 O, 1 Zn and 1 In", "bonds_broken": "3 In–O, 1 Ga–O and 3 Zn–O", "bonds_made": "1 In–O and 2 Zn–O"}, "atoms_within_3.5_Å_xyz": "H 0.00 0.00 0.00; In 1.06 0.27 1.58; In -0.52 -1.85 -0.03; Ga -0.03 1.58 -1.83; O 1.23 -1.83 1.22; O 1.79 1.27 -1.59; O -2.33 -1.31 0.87; O 1.12 2.38 1.00; O -0.84 0.69 2.67; In -2.46 1.27 -0.91; O 0.56 -2.22 -1.82; O -2.46 -0.76 -1.93; Ga 2.54 2.17 -0.19; O 3.24 0.66 0.74", "H's_wavenumbers_cm⁻¹": [1210, 1166, 650], "trapped_electrons'_Kohn–Sham_level_eV": {"r²SCAN": 0.12, "HSE06": -0.49, "DD-PBE0": -1.25, "HISS": -1.03, "HSE06, relaxed": -0.57}, "formation_energy_eV": {"r²SCAN": 5.73, "HSE06": 5.13, "DD-PBE0": 4.79, "HISS": 5.02, "HSE06, relaxed": 5.08}, "of_which_the_images'_correction_in_r²SCAN_eV": 0.11, "to_add_for_a_free_energy_eV": {"for its O, against 0.2 bar of O₂": {"100 °C": -0.4}, "for its H, against 0.05 bar of H₂": {"100 °C": 0.3}, "note": "Those two gases can't be in equilibrium together. In H₂, water sets a far lower potential for O, which wasn't calculated."}}], "level_(+1/−1)_from_the_conduction_edge_eV": {"r²SCAN": 1.2, "HSE06": 0.94, "DD-PBE0": 0.58, "HISS": 0.59, "HSE06, relaxed": 0.9}, "that_level_with_the_lower_forms_one_hop_away_eV": {"r²SCAN": 1.29, "HSE06": 1.13, "DD-PBE0": 0.78, "HISS": 0.79, "HSE06, relaxed": 1.09}, "stable_charge_at_the_conduction_edge,_before_any_hop": {"r²SCAN": "+1", "HSE06": "+1", "DD-PBE0": "+1", "HISS": "+1", "HSE06, relaxed": "+1"}, "those_methods_agree_on_it": true, "formation_energy_of_this_site's_vacancy_with_no_H,_before_any_settling_elsewhere,_by_charge_eV": {"+2": {"r²SCAN": 3.32, "HSE06": 3.45, "DD-PBE0": 4.21, "HISS": 4.55, "HSE06, relaxed": 3.51}, "0": {"r²SCAN": 4.17, "HSE06": 3.8, "DD-PBE0": 3.84, "HISS": 4.13, "HSE06, relaxed": 3.8}}, "energy_of_filling_it_from_H₂,_for_each_H,_with_electrons_at_the_conduction_edge_eV": {"from charge 0 to +1": {"r²SCAN": -0.83, "HSE06": -0.55, "DD-PBE0": -0.21, "HISS": -0.28, "HSE06, relaxed": -0.52}, "from charge +2 to +1": {"r²SCAN": 0.01, "HSE06": -0.2, "DD-PBE0": -0.58, "HISS": -0.7, "HSE06, relaxed": -0.23}}, "notes": ["At charge −1, in r²SCAN, the highest filled level lies over the conduction edge or within 0.3 eV of it, so in a larger cell the band may take its electrons.", "At charge −1, a start in which the vacancy or its H went to another place or bonding lay 0.5 eV lower in the search."], "note_on_the_runs": "A run of rough relaxations has up to four, with the time of all and the steps of the longest.", "run_times": ["rough r²SCAN relaxations of a search, in our DFT code, 14 runs (161 atoms): 42 to 355 s each on 8 vCPUs (AMD EPYC).", "relaxations with a learned potential, and not DFT, 2 runs (161 atoms): 5 to 7 s each on one shared H100.", "rough r²SCAN relaxations of a search, in our DFT code, 36 runs (161 atoms): 174 to 1,899 s each on 4 vCPUs (AMD EPYC, Intel Xeon).", "r²SCAN relaxation and single point, in our DFT code, 5 runs (161 atoms): 137 to 247 s each on 8 vCPUs (AMD EPYC, Intel Xeon).", "single points in HSE06, DD-PBE0, HISS, with the search for lower states, in our DFT code, 2 runs (161 atoms): 41 to 58 s each on one H200.", "HSE06 relaxation and single point, in our DFT code, 2 runs (161 atoms): 19 to 23 s each on one H200.", "r²SCAN force constants by finite differences, in our DFT code, 3 runs (161 atoms): 242 to 261 s each on 8 vCPUs (AMD EPYC).", "single points in HSE06, DD-PBE0, HISS, with the search for lower states, in our DFT code (161 atoms): 38 s on one H100.", "HSE06 relaxation and single point, in our DFT code (161 atoms): 25 s on one H100.", "the molecule O₂ in each method, in our DFT code (2 atoms): 48 s on one H200.", "the molecule H₂ in each method, in our DFT code (2 atoms): 104 s on one H200.", "single points in r²SCAN, HSE06, DD-PBE0, HISS, with the search for lower states, in our DFT code (161 atoms): 119 s on one H200.", "single points in HSE06, with the search for lower states, in our DFT code (161 atoms): 34 s on one H200."]}